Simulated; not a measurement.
{"formula": "C12H7CuN6O2", "space_group": "P2_1", "property": "band gap under pressure", "method": {"name": "r²SCAN+rVV10, from cells of slightly less and more volume with the shape and atoms relaxed, at 0 K", "program": "dft", "known_error": "In our tests of r²SCAN on nine mostly stiff crystals without moments, the gap's dE/d ln V was on average 1.0 eV from the measured one and its dE/dP 7 meV per GPa, though a soft crystal's error per GPa can be many times that."}, "notes": ["Its molecules, chains or layers are only weakly bound to one another, so the modulus, and any slope per GPa, is rough.", "The remaining notes are on the crystal's structure and ground state.", "r²SCAN+rVV10 puts Cu's and Ag's filled d levels too high, so such a compound's gap is typically 0.6 to 1.1 eV too narrow, and can close."], "caution": "Some of these results are doubtful; see the notes after them.", "structure": {"cell": {"a": 5.244, "b": 15.206, "c": 8.202, "beta": 103.57}, "sites": [["Cu", "2a", 0.1311, -0.0056, 0.4134], ["C", "2a", 0.1018, 0.4549, 0.2091], ["C", "2a", 0.1059, 0.7249, 0.1614], ["C", "2a", 0.1967, 0.6463, 0.4986], ["C", "2a", 0.2885, 0.3536, 0.6865], ["C", "2a", 0.3352, 0.7484, 0.3035], ["C", "2a", 0.3557, 0.4638, 0.3215], ["C", "2a", 0.3573, 0.8257, 0.0626], ["C", "2a", 0.3678, 0.7104, 0.4617], ["C", "2a", 0.4051, 0.0494, 0.1366], ["C", "2a", 0.4211, 0.2337, 0.4044], ["C", "2a", 0.426, 0.584, 0.9627], ["C", "2a", 0.4825, 0.8095, 0.2395], ["O", "2a", 0.0651, 0.1713, 0.8359], ["O", "2a", 0.4308, 0.8726, 0.9625], ["N", "2a", 0.0682, 0.592, 0.5384], ["N", "2a", 0.0986, 0.3946, 0.6388], ["N", "2a", 0.1293, 0.7745, 0.0263], ["N", "2a", 0.2493, 0.2521, 0.2927], ["N", "2a", 0.2727, 0.0235, 0.2199], ["N", "2a", 0.4408, 0.9726, 0.589], ["H", "2a", -0.0218, 0.4115, 0.2635], ["H", "2a", 0.0083, 0.5195, 0.188], ["H", "2a", 0.0028, 0.7694, 0.9104], ["H", "2a", 0.1257, 0.4273, 0.0908], ["H", "2a", 0.2268, 0.5592, 0.9152], ["H", "2a", 0.4264, 0.6556, 0.9532], ["H", "2a", 0.5, 0.0655, 0.9062]], "relaxed_in": "r²SCAN+rVV10", "starting_structure": "a measured one from the Crystallography Open Database"}, "values": {"gap_slope_with_pressure_meV_per_GPa": -82.8, "gap_slope_with_log_volume_eV": 1.32, "least_direct_gap_slope_with_log_volume_eV": null, "hydrostatic_bulk_modulus_GPa": 15.9}, "ground_state": {"method": "r²SCAN+rVV10", "program": "dft", "energy_above_hull_meV_per_atom": 294, "band_gap_eV": 1.46, "magnetic_order": "none"}, "notes_on_the_results": {"notes": ["With 2% less and more volume (steps of 0.02 in ln V), and the shape and atoms relaxed, the pressure changes by +0.35 and −0.29 GPa, which is a bulk modulus of 15.9 GPa. Each 1% of volume changes a by 0.23%, b by 0.49% and c by 0.31%, and the angles too.", "The r²SCAN+rVV10 gap changes by −27 meV when squeezed and by +26 meV when stretched, so dE/d ln V is 1.32 eV and dE/dP is −82.8 meV per GPa.", "The least direct gap changes by −10 meV when squeezed and by −7 meV when stretched. Those make no single slope. The squeezed side alone gives a dE/d ln V of 0.48 eV and the stretched side −0.37, and neither counts as a result.", "The remaining notes are on the crystal's structure and ground state.", "Its volume ends 7% smaller than in the measured structure from which it began. The calculation leaves out thermal and zero-point expansion."]}, "run_times": {"this_property": ["r²SCAN+rVV10 relaxation in a fixed cell, 9 runs (56 atoms, 72 k-points): from 62 s (1 step) to 3.3 min (11 steps) on 16 vCPUs (AMD EPYC), summing to 18 min.", "r²SCAN+rVV10 single point with band energies, 3 runs (56 atoms, bands at 54 k-points): from 36 s to 39 s (both of those: 16 k-points) on 16 vCPUs (AMD EPYC), summing to 1.9 min.", "Together these used 5.3 vCPU-hours."]}}